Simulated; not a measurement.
{"layers_of": "CH2CHCH2", "formula": "C3H5", "series": "Only the coverage changes.", "face": "Ir(111)", "about": "Part of a network of reactions for the thermal atomic layer deposition of Ir on itself. The slab was cut from the crystal at rev-vdW-DF2's lattice (a = 3.859 Å), and is 11.1 Å thick, with its lowest 67% of atoms held. In rev-vdW-DF2's tests of this slab with Cl, CO and an adatom, a finer k-mesh than the energies' moved an energy of adsorption by up to 0.02 eV (1.0%), a wider cell (where the site was the same) by 0.05 eV (2.3%), and more held layers by 0.06 eV (2.9%), where the percentages are of those energies' mean size.", "method": "Plane-wave PAW DFT in our DFT code. rev-vdW-DF2 made the structures and vibrations, from starts that learned potentials proposed, and r²SCAN+rVV10, optB88-vdW and RPBE are single points on those structures. optB88-vdW is close kin to rev-vdW-DF2, so their agreement shows little. RPBE has no dispersion, so it binds large fragments too weakly, to the slab and to each other. A star marks what is adsorbed. Energies are electronic, with no zero-point energy unless they say so. PET-MAD ran with D3 dispersion. The slab is Ir96, with its lowest 64 atoms held, in a cell of 1.03 nm² by 30 Å, with a dipole correction. Its k-mesh is 2×2 shifted for structures and 3×3 shifted for energies, which are extrapolated from a Gaussian smearing of 0.2 eV. Each energy had a search for lower electronic states. rev-vdW-DF2's also tested for a magnet, and the other methods have spin only where it found one. Each layer is the lowest that was found with every copy whole and touching the slab, and with no atom of the slab over about 1.8 Å from its site. It has to repeat with the cell, so an order that doesn't fit is missed. Copies may not come within bonding distance, of about 1.25 single bonds, except by metal, Si or B atoms, or as bare P. Nothing here tests a layer against breaking up, or against a compound of the film.", "known_errors": ["Against 9 binding energies of H, O and small molecules on Ru, Rh and Ir, derived from measurements, the mean absolute error was 0.33 eV (29% of the mean size) in rev-vdW-DF2, 0.49 (43%) in r²SCAN+rVV10, 0.33 (29%) in optB88-vdW and 0.29 (25%) in RPBE. In rev-vdW-DF2, all of them were too strong. RPBE's error is mostly that of NH₃ and two alkanes, which it binds too weakly or not at all. In rev-vdW-DF2, 7 differences between them of over 0.2 eV (0.61 on average) were 25% off, and 100% had the right sign. So rev-vdW-DF2 missed our pass mark (0.2 eV and 25%, with differences under 50% off and 85% right in sign). Trends between faces are barely tested. No measured case had a halogen, a precursor or a large ligand, or was on Mo or a compound.", "Against the 7 densest layers seen in vacuum on Ru and Rh, the mean absolute error was 0.10 of a layer (17% of the mean size) in rev-vdW-DF2, 0.14 (23%) in r²SCAN+rVV10, 0.10 (17%) in optB88-vdW and 0.08 (14%) in RPBE. Ours end where one more molecule binds by under 30 kT, partly at assumed temperatures, and Cl's and Br's were 56% and 31% too dense in rev-vdW-DF2, though slow sticking may limit the measured ones. Against 2 measured falls of binding with coverage on Ru, the mean absolute error was 0.18 eV (41% of the mean size) in rev-vdW-DF2, 0.15 (34%) in r²SCAN+rVV10, 0.18 (40%) in optB88-vdW and 0.07 (16%) in RPBE. So rev-vdW-DF2 met our pass mark (20% in the layers, and 0.2 eV and 50% in the falls). No measured case was of a large ligand, or on Mo or a compound.", "For 42 random fragments and faces, a search twice as long from another seed differed by 0.010 eV a copy on average over 216 counts (4% of their mean change with coverage), and 0.24 at worst, where no atom of the slab had moved by over 0.8 Å. Where one had, it was 0.037 eV a copy on average over 69 counts (11% of their mean change with coverage), and 0.23 at worst.", "In 54 random cases with no spin in the narrower cells, VASP's r²SCAN+rVV10 gave the changes in a copy's mean energy with coverage within 0.011 eV of this program's on average (2.4% of their mean size), and 0.05 eV at worst."], "search": "At each count the learned potential PET-MAD began 64 to 128 relaxations, of ordered and random arrangements and of changes to the lowest. Another learned potential also ranked the lowest, with short anneals. DFT relaxed up to 4 of each count, and a lower one may exist.", "reaction": "3 CH4(g) → CH2CHCH2* + 3.5 H2(g)", "how_to_read": "A further copy's energy is the mean for those added since the row before. Structures have z from the clean slab's highest atom, and leave out H. Distances between copies leave out H.", "clean_face_in_rev-vdW-DF2": {"sides_Å": [[10.91, 0.0], [-5.46, 9.45]], "repeats_of_its_smallest_cell": 16, "work_function_eV": 5.75, "highest_atoms_Å": "Ir 0.00 0.00 -2.18; Ir -1.36 2.36 -2.18; Ir -2.72 4.72 -2.18; Ir -4.09 7.09 -2.18; Ir 2.73 0.00 -2.18; Ir 1.37 2.36 -2.18; Ir 0.00 4.72 -2.18; Ir -1.36 7.09 -2.18; Ir 5.46 0.00 -2.18; Ir 4.10 2.36 -2.18; Ir 2.73 4.72 -2.18; Ir 1.37 7.09 -2.18; Ir 8.19 0.00 -2.18; Ir 6.83 2.36 -2.18; Ir 5.46 4.72 -2.18; Ir 4.10 7.09 -2.18; Ir 0.01 1.57 0.00; Ir -1.35 3.93 0.00; Ir -2.72 6.29 0.00; Ir -4.08 8.66 0.00; Ir 2.74 1.57 0.00; Ir 1.38 3.93 0.00; Ir 0.01 6.29 0.00; Ir -1.35 8.66 0.00; Ir 5.47 1.57 0.00; Ir 4.11 3.93 0.00; Ir 2.74 6.29 0.00; Ir 1.38 8.66 0.00; Ir 8.20 1.57 0.00; Ir 6.83 3.93 0.00; Ir 5.47 6.29 0.00; Ir 4.11 8.66 0.00"}, "layers": [{"copies": 1, "per_nm²": 1.0, "each_further_copy_eV": {"rev-vdW-DF2": 1.6, "r²SCAN+rVV10": 1.67, "optB88-vdW": 1.64, "RPBE": 2.87, "range": "1.27 eV, 65% of their mean size (0.07 eV without RPBE)", "signs": "agree"}, "in_rev-vdW-DF2": {"copies_by_their_bonds": {"C to 1 Ir (×2)": 1}, "bonds_to_the_slab_Å": {"C–Ir": "2.15"}, "mean_bader_charge_e": -0.02, "work_function_eV": 4.96, "largest_move_of_a_slab_atom_Å": 0.12, "structure_Å": "C 4.06 -0.71 2.25; C 3.98 0.72 2.19; C 2.76 1.49 2.25"}}, {"copies": 2, "per_nm²": 1.9, "each_further_copy_eV": {"rev-vdW-DF2": 1.75, "r²SCAN+rVV10": 1.86, "optB88-vdW": 1.75, "RPBE": 3.0, "range": "1.25 eV, 60% of their mean size (0.11 eV without RPBE)", "signs": "agree"}, "mean_of_all_copies_eV": {"rev-vdW-DF2": 1.67, "r²SCAN+rVV10": 1.76, "optB88-vdW": 1.7, "RPBE": 2.94}, "in_rev-vdW-DF2": {"copies_by_their_bonds": {"C to 1 Ir (×3)": 2}, "bonds_to_the_slab_Å": {"C–Ir": "2.13 to 2.33"}, "to_the_nearest_other_copy_Å": "4.21", "mean_bader_charge_e": -0.1, "work_function_eV": 4.49, "largest_move_of_a_slab_atom_Å": 0.2, "structure_Å": "C 2.92 5.98 2.19; C 4.07 5.07 2.20; C 4.00 3.65 2.32; C 11.12 1.81 2.34; C 9.94 1.02 2.20; C 8.57 1.55 2.19"}}, {"copies": 3, "per_nm²": 2.9, "each_further_copy_eV": {"rev-vdW-DF2": 1.9, "r²SCAN+rVV10": 2.04, "optB88-vdW": 1.89, "RPBE": 3.19, "range": "1.30 eV, 58% of their mean size (0.15 eV without RPBE)", "signs": "agree"}, "mean_of_all_copies_eV": {"rev-vdW-DF2": 1.75, "r²SCAN+rVV10": 1.85, "optB88-vdW": 1.76, "RPBE": 3.02}, "in_rev-vdW-DF2": {"copies_by_their_bonds": {"C to 1 Ir (×3)": 3}, "bonds_to_the_slab_Å": {"C–Ir": "2.13 to 2.29"}, "to_the_nearest_other_copy_Å": "3.96 to 4.11", "mean_bader_charge_e": -0.14, "work_function_eV": 4.14, "largest_move_of_a_slab_atom_Å": 0.23, "structure_Å": "C 2.40 1.60 2.35; C 3.68 0.99 2.21; C 3.93 -0.46 2.18; C 8.41 1.91 2.18; C 8.66 3.36 2.21; C 9.95 3.96 2.33; C 5.67 5.96 2.35; C 4.52 6.79 2.21; C 3.13 6.30 2.18"}}, {"copies": 4, "per_nm²": 3.9, "each_further_copy_eV": {"rev-vdW-DF2": 2.03, "r²SCAN+rVV10": 2.13, "optB88-vdW": 2.09, "RPBE": 3.83, "range": "1.80 eV, 71% of their mean size (0.10 eV without RPBE)", "signs": "agree"}, "mean_of_all_copies_eV": {"rev-vdW-DF2": 1.82, "r²SCAN+rVV10": 1.92, "optB88-vdW": 1.84, "RPBE": 3.22}, "in_rev-vdW-DF2": {"copies_by_their_bonds": {"C to 1 Ir (×3)": 4}, "bonds_to_the_slab_Å": {"C–Ir": "2.13 to 2.37"}, "to_the_nearest_other_copy_Å": "3.34 to 3.48", "mean_bader_charge_e": -0.2, "work_function_eV": 4.09, "largest_move_of_a_slab_atom_Å": 0.22, "structure_Å": "C -2.09 6.01 2.09; C -0.75 6.65 2.07; C -0.86 8.13 2.10; C 1.50 3.76 2.17; C 2.59 2.79 2.21; C 2.42 1.39 2.32; C 5.93 1.74 2.16; C 7.31 1.21 2.22; C 8.47 2.03 2.32; C 4.32 8.26 2.17; C 5.44 7.30 2.20; C 5.29 5.88 2.33"}}, {"copies": 5, "per_nm²": 4.8, "each_further_copy_eV": {"rev-vdW-DF2": 3.7, "r²SCAN+rVV10": 3.78, "optB88-vdW": 3.85, "RPBE": 5.86, "range": "2.16 eV, 50% of their mean size (0.15 eV without RPBE)", "signs": "agree"}, "mean_of_all_copies_eV": {"rev-vdW-DF2": 2.2, "r²SCAN+rVV10": 2.29, "optB88-vdW": 2.24, "RPBE": 3.75}, "in_rev-vdW-DF2": {"copies_by_their_bonds": {"C to 1 Ir (×3)": 5}, "bonds_to_the_slab_Å": {"C–Ir": "2.10 to 2.40"}, "to_the_nearest_other_copy_Å": "3.17 to 3.18", "mean_bader_charge_e": -0.24, "work_function_eV": 4.05, "largest_move_of_a_slab_atom_Å": 0.24, "structure_Å": "C -0.55 6.56 2.32; C 0.84 6.81 2.21; C 1.35 8.19 2.16; C 4.25 4.68 2.07; C 5.51 5.46 2.03; C 6.77 4.67 2.03; C 7.12 8.20 2.30; C 5.93 8.97 2.19; C 4.53 8.51 2.13; C -1.90 2.17 2.08; C -1.12 3.44 1.99; C 0.38 3.46 2.08; C 3.04 1.61 2.16; C 4.35 0.98 2.15; C 5.58 1.67 2.28"}}, {"copies": 6, "per_nm²": 5.8, "each_further_copy_eV": {"rev-vdW-DF2": 5.27, "r²SCAN+rVV10": 5.52, "optB88-vdW": 5.18, "RPBE": 6.54, "range": "1.36 eV, 24% of their mean size (0.34 eV without RPBE)", "signs": "agree"}, "mean_of_all_copies_eV": {"rev-vdW-DF2": 2.71, "r²SCAN+rVV10": 2.83, "optB88-vdW": 2.73, "RPBE": 4.22}, "in_rev-vdW-DF2": {"copies_by_their_bonds": {"C to 1 Ir (×3)": 3, "C to 1 Ir": 2, "C to 1 Ir (×2); C to 2 Ir; H to 1 Ir": 1}, "bonds_to_the_slab_Å": {"C–Ir": "2.08 to 2.33", "H–Ir": "1.94"}, "to_the_nearest_other_copy_Å": "2.87 to 3.03", "mean_bader_charge_e": -0.2, "work_function_eV": 4.13, "largest_move_of_a_slab_atom_Å": 0.2, "structure_Å": "C 2.95 6.64 2.26; C 3.24 7.95 2.87; C 2.71 8.42 4.01; C 6.10 6.16 2.09; C 7.34 6.96 2.04; C 6.93 8.38 2.06; C 3.00 1.73 2.10; C 4.16 2.58 2.11; C 3.97 3.96 2.35; C 8.24 4.03 1.87; C 7.25 3.05 2.15; C 7.63 1.63 2.05; C -0.05 1.54 2.30; C -0.01 2.77 3.13; C -0.74 3.03 4.22; C -0.17 6.09 2.30; C 0.13 7.47 2.11; C -0.87 8.54 2.11"}}, {"copies": 7, "per_nm²": 6.8, "each_further_copy_eV": {"rev-vdW-DF2": 4.62, "r²SCAN+rVV10": 5.14, "optB88-vdW": 4.33, "RPBE": 5.52, "range": "1.19 eV, 24% of their mean size (0.81 eV without RPBE)", "signs": "agree"}, "mean_of_all_copies_eV": {"rev-vdW-DF2": 2.98, "r²SCAN+rVV10": 3.16, "optB88-vdW": 2.96, "RPBE": 4.4}, "in_rev-vdW-DF2": {"copies_by_their_bonds": {"C to 1 Ir": 4, "C to 1 Ir (×3)": 3}, "bonds_to_the_slab_Å": {"C–Ir": "2.08 to 2.33"}, "to_the_nearest_other_copy_Å": "2.91 to 3.05", "mean_bader_charge_e": -0.18, "work_function_eV": 4.33, "largest_move_of_a_slab_atom_Å": 0.18, "structure_Å": "C -0.80 3.83 2.30; C -0.81 4.92 3.30; C 0.15 5.17 4.20; C 2.53 6.32 2.28; C 2.65 4.93 2.04; C 3.94 4.28 2.03; C -2.31 8.09 4.49; C -1.47 8.45 3.51; C -1.39 7.81 2.18; C 7.19 -0.34 2.08; C 7.29 1.14 2.04; C 5.93 1.70 2.06; C 2.96 2.48 4.56; C 2.22 2.20 3.47; C 2.71 1.39 2.33; C 7.18 4.46 2.29; C 6.39 4.83 3.49; C 6.33 4.09 4.60; C 5.09 10.28 2.07; C 4.91 8.81 1.98; C 6.17 8.04 1.90"}}], "denser_layers": "The search stopped once further copies bound over 3.5 eV more weakly than a lone one on PET-MAD. The last rows may lie past any real saturation.", "unevenness": "In rev-vdW-DF2 these counts lie above patches of a thinner and a denser layer: 6 (0.32 eV a cell). Either the copies gather into islands, or the cell or the search missed a lower arrangement.", "whether_the_methods_agree_on_further_copies": {"margin_eV": 0.05, "on_each_member's_sign": {"agree": 7, "disagree": 0}, "on_each_pair's_order": {"agree": 20, "disagree": 1}}, "run_times": ["a search for a fragment's layers with the learned potential PET-MAD (152 atoms): 3,305 s on 16 vCPUs (AMD EPYC).", "anneals by molecular dynamics, and relaxations with a learned potential, and not DFT, 7 runs (104 to 152 atoms): 85 to 114 s each on one shared H100.", "relaxations with a learned potential, and not DFT, 7 runs (104 to 152 atoms): 1 to 3 s each on one shared H100.", "rev-vdW-DF2 relaxation of a slab in our DFT code, 29 runs (96 to 152 atoms): 58 to 332 s each on 16 vCPUs (AMD EPYC).", "rev-vdW-DF2 single point on a slab in our DFT code, with a search for lower electronic states, 9 runs (96 to 152 atoms): 37 to 516 s each on 16 vCPUs (AMD EPYC).", "r²SCAN+rVV10 single point on a slab in our DFT code, with a search for lower electronic states, 8 runs (96 to 152 atoms): 238 to 308 s each on 16 vCPUs (AMD EPYC).", "optB88-vdW single point on a slab in our DFT code, with a search for lower electronic states, 8 runs (96 to 152 atoms): 69 to 108 s each on 16 vCPUs (AMD EPYC).", "RPBE single point on a slab in our DFT code, with a search for lower electronic states, 8 runs (96 to 152 atoms): 52 to 102 s each on 16 vCPUs (AMD EPYC)."]}